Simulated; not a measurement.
{"series": "On surfaces of ZrF₄, Al(C₂H₅)₃ hands one C₂H₅ to a metal atom, and leaves with one of the surface's halogen atoms", "what_changes": "the face or the site", "about": "These values are gathered from the members' own records, and the series may have further members that aren't given here. A pair of members is compared in the methods that have both. The methods disagree on it if two put it in opposite orders, each by more than any stated margin, and it's otherwise too close to tell if one is within that margin. Signs are counted likewise. A percentage is null where the mean size is within the margin. Agreement between methods doesn't show that they're right.", "quantities": [{"quantity": "the barrier from the lowest earlier minimum on the surface to the saddle, in eV", "methods_and_checks": ["A model of a step in thermal atomic layer etching. Materials and reagents are varied systematically, so this pair needn't be a known or workable etch. A star marks what is bound to the surface. Each gas is the one written molecule, though some would condense or form dimers, as those of Al and Ga do strongly. Plane-wave PAW DFT on slabs in the DFT code, with no zero-point terms. A learned potential proposed the structures, r²SCAN+rVV10 converged them, and any other method is a single point on those. This sort missed our check against the temperatures at which chlorosilanes begin to exchange Cl for F on fluoride powders, which tests only an order. Over 14 cases, the path's highest point over the free reagent in r²SCAN+rVV10 put 16 of 22 like pairs (73%) in the measured order, where the mark was 75% and chance gives 50%. No other reagent or sort of surface was tested. Si(CH₃)₄, which doesn't react, lay above SiCl₄ on 5 of the 5 fluorides that have both values, where the mark was 5 of 6. No single step's measured barrier was found. RPBE has no dispersion term, so can put a state that dispersion binds, as it does a large adsorbed molecule, far too high. The methods' agreement is therefore also counted without it. A search with twice the effort and another seed led DFT to a highest saddle or a product over 0.1 eV lower in 8 of 28 repeated cases (by up to 1.19 eV), and to another sort of outcome in 3. On bare oxides alone, it found a lower one in 4 of 7. "], "members": [{"member": "β-ZrF₄(-111)", "note": "F* + Al(C₂H₅)₃ → C₂H₅* + AlF(C₂H₅)₂. Al goes to a terminal F of the same Zr atom. The Al–F bond is already made at the path's start, and its forming may have a barrier. In r²SCAN+rVV10 this path's own products lie 0.9 eV above the saddle. Its own record lists a doubt.", "r²SCAN+rVV10": 0.33, "HSE06-D3(BJ)": 0.34, "rev-vdW-DF2": 0.32, "RPBE": 0.45, "ωB97M-V": 0.28}, {"member": "β-ZrF₄(100)", "note": "F* + Al(C₂H₅)₃ → C₂H₅* + AlF(C₂H₅)₂. Al goes to a terminal F of the same Zr atom. The Al–F bond is already made at the path's start, and its forming may have a barrier. In r²SCAN+rVV10 this path's own products lie 1.5 eV above the saddle. Its own record lists a doubt.", "r²SCAN+rVV10": 0.23, "HSE06-D3(BJ)": 0.19, "rev-vdW-DF2": 0.17, "RPBE": 0.08, "ωB97M-V": 0.16}], "agreement": {"margin": 0.03, "all methods but RPBE": {"on_each_member's_sign": {"agree": 2, "disagree": 0}, "on_each_pair's_order": {"agree": 1, "disagree": 0}}, "all methods": {"on_each_member's_sign": {"agree": 2, "disagree": 0}, "on_each_pair's_order": {"agree": 1, "disagree": 0}}, "HSE06-D3(BJ) against r²SCAN+rVV10": {"on_each_member's_sign": {"agree": 2, "disagree": 0}, "on_each_pair's_order": {"agree": 1, "disagree": 0}, "mean_difference": -0.015, "mean_absolute_difference_as_percent_of_the_mean_size": 8.9, "mean_absolute_difference_in_changes_between_members_as_percent_of_their_mean_size": 50.0}, "rev-vdW-DF2 against r²SCAN+rVV10": {"on_each_member's_sign": {"agree": 2, "disagree": 0}, "on_each_pair's_order": {"agree": 1, "disagree": 0}, "mean_difference": -0.035, "mean_absolute_difference_as_percent_of_the_mean_size": 12.5, "mean_absolute_difference_in_changes_between_members_as_percent_of_their_mean_size": 50.0}, "ωB97M-V against r²SCAN+rVV10": {"on_each_member's_sign": {"agree": 2, "disagree": 0}, "on_each_pair's_order": {"agree": 1, "disagree": 0}, "mean_difference": -0.06, "mean_absolute_difference_as_percent_of_the_mean_size": 21.4, "mean_absolute_difference_in_changes_between_members_as_percent_of_their_mean_size": 20.0}, "RPBE against r²SCAN+rVV10": {"on_each_member's_sign": {"agree": 2, "disagree": 0}, "on_each_pair's_order": {"agree": 1, "disagree": 0}, "mean_difference": -0.015, "mean_absolute_difference_as_percent_of_the_mean_size": 48.2, "mean_absolute_difference_in_changes_between_members_as_percent_of_their_mean_size": 270.0}}}, {"quantity": "the saddle's energy from the gas, in eV", "methods_and_checks": ["A model of a step in thermal atomic layer etching. Materials and reagents are varied systematically, so this pair needn't be a known or workable etch. A star marks what is bound to the surface. Each gas is the one written molecule, though some would condense or form dimers, as those of Al and Ga do strongly. Plane-wave PAW DFT on slabs in the DFT code, with no zero-point terms. A learned potential proposed the structures, r²SCAN+rVV10 converged them, and any other method is a single point on those. This sort missed our check against the temperatures at which chlorosilanes begin to exchange Cl for F on fluoride powders, which tests only an order. Over 14 cases, the path's highest point over the free reagent in r²SCAN+rVV10 put 16 of 22 like pairs (73%) in the measured order, where the mark was 75% and chance gives 50%. No other reagent or sort of surface was tested. Si(CH₃)₄, which doesn't react, lay above SiCl₄ on 5 of the 5 fluorides that have both values, where the mark was 5 of 6. No single step's measured barrier was found. RPBE has no dispersion term, so can put a state that dispersion binds, as it does a large adsorbed molecule, far too high. The methods' agreement is therefore also counted without it. A search with twice the effort and another seed led DFT to a highest saddle or a product over 0.1 eV lower in 8 of 28 repeated cases (by up to 1.19 eV), and to another sort of outcome in 3. On bare oxides alone, it found a lower one in 4 of 7. "], "members": [{"member": "β-ZrF₄(-111)", "note": "F* + Al(C₂H₅)₃ → C₂H₅* + AlF(C₂H₅)₂. Al goes to a terminal F of the same Zr atom. The Al–F bond is already made at the path's start, and its forming may have a barrier. In r²SCAN+rVV10 this path's own products lie 0.9 eV above the saddle. Its own record lists a doubt.", "r²SCAN+rVV10": -0.77, "HSE06-D3(BJ)": -0.66, "rev-vdW-DF2": -0.45, "RPBE": 0.75, "ωB97M-V": -0.73}, {"member": "β-ZrF₄(100)", "note": "F* + Al(C₂H₅)₃ → C₂H₅* + AlF(C₂H₅)₂. Al goes to a terminal F of the same Zr atom. The Al–F bond is already made at the path's start, and its forming may have a barrier. In r²SCAN+rVV10 this path's own products lie 1.5 eV above the saddle. Its own record lists a doubt.", "r²SCAN+rVV10": -1.48, "HSE06-D3(BJ)": -1.4, "rev-vdW-DF2": -1.12, "RPBE": 0.32, "ωB97M-V": -1.48}], "agreement": {"margin": 0.03, "all methods but RPBE": {"on_each_member's_sign": {"agree": 2, "disagree": 0}, "on_each_pair's_order": {"agree": 1, "disagree": 0}}, "all methods": {"on_each_member's_sign": {"agree": 0, "disagree": 2}, "on_each_pair's_order": {"agree": 1, "disagree": 0}}, "HSE06-D3(BJ) against r²SCAN+rVV10": {"on_each_member's_sign": {"agree": 2, "disagree": 0}, "on_each_pair's_order": {"agree": 1, "disagree": 0}, "mean_difference": 0.095, "mean_absolute_difference_as_percent_of_the_mean_size": 8.4, "mean_absolute_difference_in_changes_between_members_as_percent_of_their_mean_size": 4.2}, "rev-vdW-DF2 against r²SCAN+rVV10": {"on_each_member's_sign": {"agree": 2, "disagree": 0}, "on_each_pair's_order": {"agree": 1, "disagree": 0}, "mean_difference": 0.34, "mean_absolute_difference_as_percent_of_the_mean_size": 30.2, "mean_absolute_difference_in_changes_between_members_as_percent_of_their_mean_size": 5.6}, "ωB97M-V against r²SCAN+rVV10": {"on_each_member's_sign": {"agree": 2, "disagree": 0}, "on_each_pair's_order": {"agree": 1, "disagree": 0}, "mean_difference": 0.02, "mean_absolute_difference_as_percent_of_the_mean_size": 1.8, "mean_absolute_difference_in_changes_between_members_as_percent_of_their_mean_size": 5.6}, "RPBE against r²SCAN+rVV10": {"on_each_member's_sign": {"agree": 0, "disagree": 2}, "on_each_pair's_order": {"agree": 1, "disagree": 0}, "mean_difference": 1.66, "mean_absolute_difference_as_percent_of_the_mean_size": 147.6, "mean_absolute_difference_in_changes_between_members_as_percent_of_their_mean_size": 39.4}}}, {"quantity": "the adsorption energy, in eV", "methods_and_checks": ["A model of a step in thermal atomic layer etching. Materials and reagents are varied systematically, so this pair needn't be a known or workable etch. A star marks what is bound to the surface. Each gas is the one written molecule, though some would condense or form dimers, as those of Al and Ga do strongly. Plane-wave PAW DFT on slabs in the DFT code, with no zero-point terms. A learned potential proposed the structures, r²SCAN+rVV10 converged them, and any other method is a single point on those. This sort missed our check against the temperatures at which chlorosilanes begin to exchange Cl for F on fluoride powders, which tests only an order. Over 14 cases, the path's highest point over the free reagent in r²SCAN+rVV10 put 16 of 22 like pairs (73%) in the measured order, where the mark was 75% and chance gives 50%. No other reagent or sort of surface was tested. Si(CH₃)₄, which doesn't react, lay above SiCl₄ on 5 of the 5 fluorides that have both values, where the mark was 5 of 6. No single step's measured barrier was found. RPBE has no dispersion term, so can put a state that dispersion binds, as it does a large adsorbed molecule, far too high. The methods' agreement is therefore also counted without it. A search with twice the effort and another seed led DFT to a highest saddle or a product over 0.1 eV lower in 8 of 28 repeated cases (by up to 1.19 eV), and to another sort of outcome in 3. On bare oxides alone, it found a lower one in 4 of 7. "], "members": [{"member": "β-ZrF₄(-111)", "note": "F* + Al(C₂H₅)₃ → C₂H₅* + AlF(C₂H₅)₂. The gas is bound as an adduct, by its Al to the surface's F. Its own record lists a doubt.", "r²SCAN+rVV10": -1.1, "HSE06-D3(BJ)": -1.0, "rev-vdW-DF2": -0.77, "RPBE": 0.29, "ωB97M-V": -1.01}, {"member": "β-ZrF₄(100)", "note": "F* + Al(C₂H₅)₃ → C₂H₅* + AlF(C₂H₅)₂. The gas is bound as an adduct, by its Al to the surface's F. Its own record lists a doubt.", "r²SCAN+rVV10": -1.71, "HSE06-D3(BJ)": -1.59, "rev-vdW-DF2": -1.29, "RPBE": 0.24, "ωB97M-V": -1.64}], "agreement": {"margin": 0.03, "all methods but RPBE": {"on_each_member's_sign": {"agree": 2, "disagree": 0}, "on_each_pair's_order": {"agree": 1, "disagree": 0}}, "all methods": {"on_each_member's_sign": {"agree": 0, "disagree": 2}, "on_each_pair's_order": {"agree": 1, "disagree": 0}}, "HSE06-D3(BJ) against r²SCAN+rVV10": {"on_each_member's_sign": {"agree": 2, "disagree": 0}, "on_each_pair's_order": {"agree": 1, "disagree": 0}, "mean_difference": 0.11, "mean_absolute_difference_as_percent_of_the_mean_size": 7.8, "mean_absolute_difference_in_changes_between_members_as_percent_of_their_mean_size": 3.3}, "rev-vdW-DF2 against r²SCAN+rVV10": {"on_each_member's_sign": {"agree": 2, "disagree": 0}, "on_each_pair's_order": {"agree": 1, "disagree": 0}, "mean_difference": 0.375, "mean_absolute_difference_as_percent_of_the_mean_size": 26.7, "mean_absolute_difference_in_changes_between_members_as_percent_of_their_mean_size": 14.8}, "ωB97M-V against r²SCAN+rVV10": {"on_each_member's_sign": {"agree": 2, "disagree": 0}, "on_each_pair's_order": {"agree": 1, "disagree": 0}, "mean_difference": 0.08, "mean_absolute_difference_as_percent_of_the_mean_size": 5.7, "mean_absolute_difference_in_changes_between_members_as_percent_of_their_mean_size": 3.3}, "RPBE against r²SCAN+rVV10": {"on_each_member's_sign": {"agree": 0, "disagree": 2}, "on_each_pair's_order": {"agree": 1, "disagree": 0}, "mean_difference": 1.67, "mean_absolute_difference_as_percent_of_the_mean_size": 118.9, "mean_absolute_difference_in_changes_between_members_as_percent_of_their_mean_size": 91.8}}}, {"quantity": "the reaction energy, in eV", "methods_and_checks": ["A model of a step in thermal atomic layer etching. Materials and reagents are varied systematically, so this pair needn't be a known or workable etch. A star marks what is bound to the surface. Each gas is the one written molecule, though some would condense or form dimers, as those of Al and Ga do strongly. Plane-wave PAW DFT on slabs in the DFT code, with no zero-point terms. A learned potential proposed the structures, r²SCAN+rVV10 converged them, and any other method is a single point on those. This sort missed our check against the temperatures at which chlorosilanes begin to exchange Cl for F on fluoride powders, which tests only an order. Over 14 cases, the path's highest point over the free reagent in r²SCAN+rVV10 put 16 of 22 like pairs (73%) in the measured order, where the mark was 75% and chance gives 50%. No other reagent or sort of surface was tested. Si(CH₃)₄, which doesn't react, lay above SiCl₄ on 5 of the 5 fluorides that have both values, where the mark was 5 of 6. No single step's measured barrier was found. RPBE has no dispersion term, so can put a state that dispersion binds, as it does a large adsorbed molecule, far too high. The methods' agreement is therefore also counted without it. A search with twice the effort and another seed led DFT to a highest saddle or a product over 0.1 eV lower in 8 of 28 repeated cases (by up to 1.19 eV), and to another sort of outcome in 3. On bare oxides alone, it found a lower one in 4 of 7. "], "members": [{"member": "β-ZrF₄(-111)", "note": "F* + Al(C₂H₅)₃ → C₂H₅* + AlF(C₂H₅)₂. Its own record lists a doubt.", "r²SCAN+rVV10": 0.1, "HSE06-D3(BJ)": 0.14, "rev-vdW-DF2": 0.17, "RPBE": 0.43, "ωB97M-V": 0.15}, {"member": "β-ZrF₄(100)", "note": "F* + Al(C₂H₅)₃ → C₂H₅* + AlF(C₂H₅)₂. The surface after is in the lowest form that was found with the ligand on that atom, and not the path's own. Its own record lists a doubt.", "r²SCAN+rVV10": -0.14, "rev-vdW-DF2": -0.03, "RPBE": 0.38, "HSE06-D3(BJ)": -0.12, "ωB97M-V": -0.1}], "agreement": {"margin": 0.03, "all methods but RPBE": {"on_each_member's_sign": {"agree": 1, "disagree": 0, "too_close_to_tell": 1}, "on_each_pair's_order": {"agree": 1, "disagree": 0}}, "all methods": {"on_each_member's_sign": {"agree": 1, "disagree": 1}, "on_each_pair's_order": {"agree": 1, "disagree": 0}}, "HSE06-D3(BJ) against r²SCAN+rVV10": {"on_each_member's_sign": {"agree": 2, "disagree": 0}, "on_each_pair's_order": {"agree": 1, "disagree": 0}, "mean_difference": 0.03, "mean_absolute_difference_as_percent_of_the_mean_size": 25.0, "mean_absolute_difference_in_changes_between_members_as_percent_of_their_mean_size": 8.3}, "rev-vdW-DF2 against r²SCAN+rVV10": {"on_each_member's_sign": {"agree": 1, "disagree": 0, "too_close_to_tell": 1}, "on_each_pair's_order": {"agree": 1, "disagree": 0}, "mean_difference": 0.09, "mean_absolute_difference_as_percent_of_the_mean_size": 75.0, "mean_absolute_difference_in_changes_between_members_as_percent_of_their_mean_size": 16.7}, "ωB97M-V against r²SCAN+rVV10": {"on_each_member's_sign": {"agree": 2, "disagree": 0}, "on_each_pair's_order": {"agree": 1, "disagree": 0}, "mean_difference": 0.045, "mean_absolute_difference_as_percent_of_the_mean_size": 37.5, "mean_absolute_difference_in_changes_between_members_as_percent_of_their_mean_size": 4.2}, "RPBE against r²SCAN+rVV10": {"on_each_member's_sign": {"agree": 1, "disagree": 1}, "on_each_pair's_order": {"agree": 1, "disagree": 0}, "mean_difference": 0.425, "mean_absolute_difference_as_percent_of_the_mean_size": 354.2, "mean_absolute_difference_in_changes_between_members_as_percent_of_their_mean_size": 79.2}}}]}